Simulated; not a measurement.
{"formula": "PdIrO4", "space_group": "P2/m", "property": "magnetic ground state among collinear orders", "method": {"name": "r²SCAN", "program": "The DFT code, and the DFT code for spin–orbit coupling, in r²SCAN's locally collinear form", "known_error": "On oxides and halides that come out as metals without a U in our tests, it told rightly whether a magnet has a net moment or is an antiferromagnet in 25 of 44, and gave moments to 32 of 38 that have no magnetic order. Its competing phases and elements may have used one too. Put on one zero, their energies agreed within 0.13 meV per atom in nine of ten, but about one magnetic run in fifty ended in another state."}, "notes": ["The moments are spins alone, and a site's is that within a sphere whose radius is about 0.4 of its atom's shortest bond. That holds only a third to three quarters of a 4d or 5d ion's spin.", "A label such as O2 counts that element's sites, in the structure's order.", "The values with spin–orbit coupling rest on a further run, with no atom moved and the spins started along c. All the others leave it out.", "Without a U, r²SCAN can turn an insulating oxide or halide with moments into a metal.", "The magnetic orders were compared without spin–orbit coupling, which is strong on Ir, and can change which is lowest.", "r²SCAN can give a metal moments that are too large, or that the real one lacks, and can choose the wrong order."], "caution": "Some of these results are doubtful; see the notes after them.", "values": {"magnetic_order": "antiferromagnetic", "kind_of_order_is_decided_in_this_method": true, "net_moment_μB_per_formula_unit": 0.0, "site_moments_μB": {"Ir": [0.42, -0.42], "O2": [0.14, -0.14], "O1": [0.08, -0.08]}, "with_spin_orbit": {"sizes_of_spin_moments_μB": {"Ir": 0.37}}, "without_it_on_the_same_k_points": {"sizes_of_spin_moments_μB": {"Ir": 0.43}}, "list_of_orders": [{"order": "spins opposed in all of the Ir–Ir pairs at 3.19 Å and all at 4.50 Å", "energy_meV_per_magnetic_atom": -15.6}, {"order": "spins opposed in none of the Ir–Ir pairs at 3.19 Å, half of the Ir–Pd pairs at 3.56 Å and half of the Ir–Ir pairs at 4.50 Å (0.2 μB on Pd)", "energy_meV_per_magnetic_atom": -14.3}, {"order": "spins opposed in half of the Ir–Ir pairs at 3.19 Å and half at 4.50 Å", "energy_meV_per_magnetic_atom": -13.2}, {"order": "parallel spins (0.2 μB on Pd)", "energy_meV_per_magnetic_atom": 0}]}, "structure": {"cell": {"a": 4.431, "b": 3.162, "c": 4.568, "beta": 90.34}, "sites": [["Pd", "1a", 0, 0, 0], ["Ir", "1h", 0.5, 0.5, 0.5], ["O", "2m", 0.2841, 0, 0.6617], ["O", "2n", 0.2284, 0.5, 0.1719]], "relaxed_in": "r²SCAN", "starting_structure": "a calculated one, made by putting other elements into a structure from the Materials Project or the Crystallography Open Database and relaxing it with the learned potential PET-OMat"}, "ground_state": {"method": "r²SCAN", "program": "The DFT code, and the DFT code for spin–orbit coupling, in r²SCAN's locally collinear form", "energy_above_hull_meV_per_atom": 0}, "notes_on_the_results": {"notes": ["By their coarse meshes of k-points, the list's energies can be several meV off.", "The crystal's relaxation began in space group Cmmm with 6 atoms in the primitive cell, and didn't keep that symmetry.", "Spins are parallel out to 3.16 Å, and opposed in all of the Ir–Ir pairs at 4.43 Å and in none at 4.57 Å. The spins form alternating (100) layers, 4.4 Å apart.", "This is the lowest state found from 12 collinear starts. The list's distances and energies, per Ir, are from rougher runs with fewer k-points, on the structure relaxed from parallel spins. The order that ends lowest has none of Ir–Ir at 3.19 Å and half at 4.50 Å opposed. With the two compared states relaxed and with the full k-points, this state lies 31 meV per Ir below parallel spins. The list leaves out further states, from −12.5 up.", "This order ends lower than any in the list, after a relaxation that strains the crystal by up to 1.6% and shifts atoms by up to 0.18 Å.", "Spin–orbit coupling takes the ground state's density of states at the Fermi level from 0.18 to 0.23 per eV per atom.", "The spins' common axis was held where it started, and another may be lower in energy.", "With spin–orbit coupling, Ir's spin density can point many ways within each atom, and r²SCAN has no unique form for that. The run with it takes the locally collinear form, which follows the spin's direction at each point. The gap and Ir's spin can depend strongly on that choice, and on the code. The projected form, which is the DFT code's default and takes only the spin along one axis, tends to give narrower gaps, and the multicollinear form wider ones. None is known to be the most accurate.", "The integral of the spin density's size, whatever its direction, is 1.03 μB per formula unit with the coupling and 1.15 without it."]}}